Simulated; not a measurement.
{"formula": "Sr2CaWO6", "space_group": "P2_1/c", "property": "point defect", "of": {"defect": "W on Ca's site"}, "method": {"name": "HSE06 supercell at one k-point, with the atoms held where r²SCAN left them after a search in PBEsol, and corrected for its size", "program": "VASP 6.6.1, with our DFT code for the band gap and the permittivities, and pydefect 0.10.1 for the correction"}, "notes": ["Charges from +4 to −2 were calculated, in a supercell of 80 atoms whose images lie 11.5 Å apart. There, at one mean-value k-point, away from Γ, VASP relaxed 28 defect structures with PBEsol, and then, with r²SCAN, the best at each charge that the defect held. A relaxation stops, often at its first step in the second functional, once it is predicted to gain under 4 meV more in the first or 8 meV in the second, and that gain is counted. One that runs out of steps may have up to 50 meV left. The size correction (after Kumagai and Oba) uses a static permittivity of 19 to 21 by axis.", "Where W has a partly filled d or f shell, its levels are less sure, since its structures and spins come from semilocal functionals, and a hybrid too can misplace such a shell.", "Each charge's spin was chosen at a k-point that splits degenerate levels, and in PBEsol unless another came close there, so a higher one may be the true one. Only the nearest neighbours are listed, so longer bonds may be left out.", "In such a compound of W, HSE06's gap may be too wide as well as too narrow, and the levels' depths err with it.", "The remaining notes are on the crystal's structure and ground state.", "In a wide-gap oxide of Ti, V, Nb, Ta, Mo or W, the gap in r²SCAN is typically 0 to 15% below the measured edge of absorption, by our tests."], "caution": "Some of these results are doubtful; see the notes after them.", "structure": {"cell": {"a": 5.759, "b": 5.876, "c": 10.026, "beta": 125.22}, "sites": [["Sr", "4e", 0.2391, 0.0426, 0.7485], ["Ca", "2a", 0, 0, 0], ["W", "2d", 0.5, 0, 0.5], ["O", "4e", 0.1918, 0.1874, 0.4602], ["O", "4e", 0.2691, 0.7325, 0.4524], ["O", "4e", 0.3557, 0.0271, 0.2733]], "relaxed_in": "r²SCAN", "starting_structure": "a measured one from the Crystallography Open Database"}, "values": {"host_band_gap_eV": 4.63, "stable_charges": null, "transition_levels": [{"charges": "+4/+3", "above_valence_band_eV": null, "below_conduction_band_eV": null}, {"charges": "+3/+2", "above_valence_band_eV": null, "below_conduction_band_eV": null}, {"charges": "+2/+1", "above_valence_band_eV": null, "below_conduction_band_eV": null}, {"charges": "+1/0", "above_valence_band_eV": null, "below_conduction_band_eV": null}, {"charges": "0/-1", "above_valence_band_eV": null, "below_conduction_band_eV": null}]}, "ground_state": {"method": "r²SCAN", "program": "our DFT code", "energy_above_hull_meV_per_atom": 0, "magnetic_order": "none"}, "notes_on_the_results": {"notes": ["VASP then ran HSE06 on seven of the defect's structures and on the perfect cell, with the atoms held. Those are the states that were stable in r²SCAN or might become so, with any other spin that lay lowest in PBEsol but that neither of the two could hold, and the hybrid hasn't tested any other charge. The valence-band top is the perfect cell's highest level, moved by r²SCAN's step from its k-point to the true top, and the gap of 4.6 eV is HSE06's by our DFT code. These values leave out spin–orbit coupling, which narrows the ground state's gap by 0.04 eV.", "The study in r²SCAN has these doubts. At a charge of −1, but for the move of the conduction-band bottom to HSE06's, electrons are bound hardly more deeply than in the perfect crystal, if at all, and may lie on the host. So that charge isn't counted. A separate search, for the crystal's doping limits, found this defect lower, with a formation energy at the valence-band top of −13.16 eV at a charge of +4. So which charges are stable isn't settled, nor is any level or energy that this undercuts. Whether a charge more negative than 0 is stable isn't known, since that turns on an energy that this method can't give. The hybrid ran only on its structures, so a level beside a charge of +4, +3, +1 and −1 isn't settled here either.", "As the Fermi level rises through the gap, the defect's charge seems to go from +4 to +3, then +2, then +1, then 0, then −1. (+4/+3) isn't settled, and came out 3.58 eV above the valence-band top and 1.05 eV below the conduction-band bottom. (+3/+2) isn't settled, and came out 3.78 eV above the valence-band top and 0.85 eV below the conduction-band bottom. (+2/+1) isn't settled, and came out 3.79 eV above the valence-band top and 0.84 eV below the conduction-band bottom. (+1/0) isn't settled, and came out 4.31 eV above the valence-band top and 0.32 eV below the conduction-band bottom. (0/−1) isn't settled, and came out 4.47 eV above the valence-band top and 0.16 eV below the conduction-band bottom.", "Counting from the valence-band top, the study from r²SCAN's energies, in the same gap, has (+4/+3) at 3.67 eV; (+3/+1) at 3.71 eV; (+1/0) at 4.15 eV; (0/−1) at 4.31 eV; (−1/−2) at 4.46 eV. Not all of that study's levels are settled.", "At a charge of +4, it has 6 O at 1.94 to 1.97 Å, where Ca had 6 O at 2.30 Å. At a charge of +3, with one unpaired electron and 76% of the atoms' spin on one W, it has 6 O at 1.91 to 2.06 Å, where Ca had 6 O at 2.30 Å. At a charge of +2, with two unpaired electrons and 73% of the atoms' spin on one W, it has 6 O at 2.00 to 2.07 Å, where Ca had 6 O at 2.30 Å. At a charge of +1, with three unpaired electrons and 70% of the atoms' spin on one W, it has 6 O at 2.07 Å, where Ca had 6 O at 2.30 Å. At a charge of 0, with two unpaired electrons and 69% of the atoms' spin on one W, it has 6 O at 2.08 Å, where Ca had 6 O at 2.30 Å."], "on_the_method": {"known_error": "This sort of defect wasn't checked systematically, but donors' levels deeper than 0.1 eV were 0.3 eV from measured ones on average, and anion vacancies' 0.5 eV."}}, "run_times": {"this_property": ["Our DFT code, r²SCAN single point (20 atoms, 36 k-points): 10 s on 4 vCPUs (Intel Xeon).", "Our DFT code, HSE06 single point with band energies (20 atoms, 24 k-points, bands at 5 k-points): 2.0 min on 16 vCPUs (AMD EPYC).", "Our DFT code, r²SCAN single point with band energies (20 atoms, 64 k-points, bands at 4 k-points): 17 s on 4 vCPUs (AMD EPYC).", "Our DFT code, r²SCAN DFPT Γ-point phonons, permittivity and Born charges with their ground state (20 atoms, 36 k-points, further k-points of its own for the field's response): 57 s on 16 vCPUs (AMD EPYC).", "pydefect, finite-size charge corrections, 34 runs: 2 to 4 s each on 4 vCPUs (AMD EPYC), summing to 82 s.", "Its runs, timed or not, include those on the perfect crystal, and the semilocal search for the defect's structures."]}}